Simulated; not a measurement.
{"formula": "Ba2ZnSbP", "space_group": "P2_1/m", "property": "surface energy and band edges", "of": {"face": "(1 0 -1)", "termination": "Sb, with Ba at 0.71 Å beneath it as cut"}, "method": {"name": "r²SCAN+rVV10 on a slab, with HSE06 for the band edges that are marked so", "program": "dft", "known_error": "In our tests on ten faces, ionisation energies were on average 0.4 eV off in HSE06 and 0.8 in r²SCAN, and up to 1.1 and 1.7 too low (MgO), and seven faces' affinities 0.3 and 0.4 eV off on average, and up to 0.9 and 1.2; the surface energy is untested."}, "notes": ["The cut breaks 12.3 Ba–Sb (3.75 to 3.86 Å) bonds per nm², for the two new faces together.", "The slab is bare and stoichiometric. A learned potential (PET-OMat) chose its cut and starting positions, from which r²SCAN+rVV10 relaxed it, with its middle held. A reconstruction may have been missed.", "The values leave out spin–orbit coupling.", "The remaining notes are on the crystal's structure and ground state.", "Without spin–orbit coupling, a narrow gap in r²SCAN+rVV10 of a compound of Sb, Te, Hg or Tl can be too wide as well as too narrow."], "values": {"surface_energy_J_per_m2": 0.53, "ionisation_energy_eV": 3.18, "electron_affinity_eV": 2.56, "ionisation_energy_hse06_eV": 3.31, "electron_affinity_hse06_eV": 2.36, "gap_at_face_eV": 0.63, "tensile_surface_stress_averaged_over_directions_N_per_m": -0.5, "outer_atoms_move_out_from_slab_middle_A": {"Sb": -0.37}}, "structure": {"cell": {"a": 7.73, "b": 4.583, "c": 9.902, "beta": 106.8}, "sites": [["Ba", "2e", 0.1944, 0.25, 0.396], ["Ba", "2e", 0.2333, 0.25, 0.9665], ["Zn", "2e", 0.5196, 0.25, 0.7391], ["Sb", "2e", 0.6732, 0.25, 0.3034], ["P", "2e", 0.8245, 0.25, 0.8259]], "relaxed_in": "r²SCAN+rVV10", "starting_structure": "a calculated one from the Alexandria database", "slab": {"atoms": 30, "thickness_A": 20.6, "surface_cell": {"a": 4.58, "b": 10.66, "gamma": 90.0}}}, "ground_state": {"method": "r²SCAN+rVV10", "program": "dft", "energy_above_hull_meV_per_atom": 8, "magnetic_order": "none"}, "run_times": {"this_property": ["The learned potential PET-OMat, first guess at the structure, which DFT may not use (10 atoms): 8 s on 4 vCPUs (AMD EPYC).", "The learned potential PET-OMat, screening and relaxations of candidate slabs, 3 runs (at most 128 atoms): from 23 s (1 face) to 2.4 min (14 faces) on 16 vCPUs (Intel Xeon), summing to 3.6 min.", "r²SCAN+rVV10 relaxation in a fixed cell, 6 runs (15 k-points, cell with vacuum): from 17 s (20 atoms, 4 steps) to 34 s (30 atoms, 6 steps) on 16 vCPUs (AMD EPYC), summing to 2.4 min.", "r²SCAN+rVV10 single point, 6 runs (cell with vacuum): from 11 s (20 atoms, 21 k-points) to 40 s (30 atoms, 21 k-points) on 16 vCPUs, summing to 2.0 min.", "r²SCAN+rVV10 single point, 6 runs: from 14 s (10 atoms, 105 k-points) to 25 s (20 atoms, 8 k-points, cell with vacuum) on 4 vCPUs (AMD EPYC), summing to 1.9 min.", "r²SCAN+rVV10 single point with band energies, 3 runs (30 atoms, cell with vacuum): from 32 s (28 k-points, bands at 22 k-points) to 42 s (21 k-points, bands at 18 k-points) on 16 vCPUs (AMD EPYC), summing to 1.8 min.", "r²SCAN+rVV10 single point with band energies, 2 runs (10 atoms, bands at 1 k-point): 12 s (50 k-points) and 14 s (70 k-points) on 4 vCPUs (AMD EPYC).", "HSE06 single point with band energies (10 atoms, 50 k-points, bands at 1 k-point): 21 s on 16 vCPUs (AMD EPYC).", "HSE06 single point, 3 runs (20 atoms, cell with vacuum): from 46 s to 73 s (both of those: 8 k-points) on 16 vCPUs (AMD EPYC), summing to 2.8 min.", "Together these used 3.6 vCPU-hours.", "These runs were for 3 cuts of its faces together."]}}